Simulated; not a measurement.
{"formula": "BaYAuSeS2", "space_group": "Cmcm", "property": "Mössbauer parameters", "of": {"nucleus": "197Au"}, "method": {"name": "r²SCAN+rVV10", "program": "dft", "known_error": "Those of linear gold(I) were 11 to 38% too small, and those of square-planar gold(III) up to 1.9 mm/s off, most of all where the measured one is near zero."}, "notes": ["Spin–orbit coupling is left out, which can move the gradients at and beside Au. In our tests it moved some heavy elements' by next to nothing, and Bi's in Bi₂Se₃ by over half.", "Where the asymmetry is near 1, the signs and Vzz's axis say little.", "The remaining notes are on the crystal's structure and ground state.", "The gap in r²SCAN+rVV10 is typically 20 to 30% too narrow, by our tests."], "values": {"sites": {"Au": {"isomer_shift_mm_per_s": null, "quadrupole_splitting_mm_per_s": -1.71, "Vzz_1e21_V_per_m2": -14.1, "asymmetry": 0.95, "Vzz_axis": "along c"}}}, "structure": {"cell": {"a": 4.108, "b": 13.908, "c": 10.513}, "sites": [["Ba", "4c", 0, 0.2426, 0.25], ["Y", "4a", 0, 0, 0], ["Au", "4c", 0, 0.5399, 0.25], ["Se", "4c", 0, 0.9173, 0.25], ["S", "8f", 0, 0.3676, 0.5504]], "relaxed_in": "r²SCAN+rVV10", "starting_structure": "a calculated one from the Open Quantum Materials Database"}, "ground_state": {"method": "r²SCAN+rVV10", "program": "dft", "energy_above_hull_meV_per_atom": 80, "magnetic_order": "none"}, "notes_on_the_results": {"notes": ["The parameters are for atoms at rest. Velocities are for the γ ray of 77.3 keV. The splitting has the sign of eQVzz, for the ground level's tabulated quadrupole moment Q of +547 mb (Stone, IAEA, INDC(NDS)-0833, 2021).", "At Au the isomer shift comes out as −0.83 mm/s.", "By Löwdin's projections in the DFT code, Au's d orbitals hold 9.69 electrons, and dxy + dx²−y² − (dxz + dyz)/2 − dz² is +0.04, with z along the axis of Vzz. These counts move charge from anions to cations, so they compare only between sites with like neighbours, and to about 0.03 electron. A positive imbalance makes Vzz more positive, but uneven p orbitals, which aren't counted, often outweigh it.", "The isomer shift is against a source in Pt, from the density at the nucleus by a straight line that is fitted to the measured shifts of 12 sites. It misses those by nearly a fifth of their range, so the shift isn't given as a value."]}, "run_times": {"this_property": ["r²SCAN+rVV10 single point with electric field gradients (12 atoms, 144 k-points): 37 s on 4 vCPUs (Intel Xeon).", "r²SCAN+rVV10 single point (12 atoms, 144 k-points): 34 s on 4 vCPUs (AMD EPYC).", "Together these used 4.7 vCPU-minutes."]}}